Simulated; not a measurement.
{"formula": "Re2C", "space_group": "P6_3/mmc", "property": "the elastic constants, and the bulk, shear and Young's moduli", "method": {"name": "small strains, starting from the crystal as relaxed in PBE", "program": "our DFT code", "run_in": "PBE", "as_run": ["Our DFT code strained the relaxed crystal, in PBE."], "in_general": "The cell is strained slightly along each independent direction, its atoms are relaxed, and the elastic constants are read from the stresses, in the ground state's own method and magnetic order. The moduli are Hill's means for a dense polycrystal at 0 K. They say how a perfect crystal gives at first, and nothing of when it yields or breaks. Our DFT code, VASP or ABINIT gives the forces and stresses, and our own scripts fit the constants to them. Outside our DFT code they also relax the atoms, and they correct VASP's stress for its cutoff."}, "notes": ["Our DFT code strained the relaxed crystal, in PBE."], "structure": {"cell": {"a": 2.858, "c": 9.897}, "sites": [["Re", "4f", "1/3", "2/3", 0.6085], ["C", "2c", "1/3", "2/3", 0.25]], "relaxed_in": "PBE", "starting_structure": "a calculated one from the Materials Project"}, "values": {"bulk_modulus_in_GPa": 402, "shear_modulus_in_GPa": 266, "Young's_modulus_in_GPa": 654}, "notes_on_the_results": {"notes": ["Elastic constants in GPa (atoms relaxed under strains of about 2%, x along a and y in the plane of a and b): C₁₁ = 726, C₁₂ = 222, C₁₃ = 201, C₃₃ = 935, C₄₄ = 251.", "A polycrystal, by Hill's mean: bulk modulus 402 GPa, shear modulus 266 GPa, Young's modulus 654 GPa, Poisson's ratio 0.23."]}, "run_times": {"this_calculation": ["Our DFT code, PBE relaxation in a fixed cell for the elastic constants, 4 runs (6 atoms, 4,032 k-points): from 5 s (3 steps) to 71 s (5 steps) on 16 vCPUs, summing to 1.8 min."]}}